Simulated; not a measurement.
{"formula": "Sr4In2N", "space_group": "I4_1/amd", "property": "vacancy", "of": {"defect": "N vacancy", "charge": 0}, "method": {"name": "r²SCAN supercell, relaxed in a fixed cell", "program": "dft", "known_error": "In 25 pure metals the vacancy's energy was 0.3 eV from the measured one on average and up to 1.1 eV off; no alloy or metallic compound was checked, and of magnetic compounds only two oxides, whose O vacancies were 0.3 and 0.9 eV too high."}, "notes": ["It is in a supercell of 56 atoms that repeats every 10.5 Å.", "Its cell was run without spin, so no moment was looked for.", "In the compound the chemical potential of N is at most its element's, and wherever it is lower, the vacancy costs less by as much."], "values": {"formation_energy_with_its_atom_put_in_its_element_eV": 2.43, "the_same_with_no_atom_moved_eV": 3.01, "element_as": "N₂ molecules", "change_of_net_moment_muB": null}, "structure": {"origin_choice": 2, "cell": {"a": 5.237, "c": 30.694}, "sites": [["Sr", "8e", 0, 0.25, 0.1253], ["Sr", "8e", 0, 0.25, 0.793], ["In", "8e", 0, 0.25, 0.2835], ["N", "4a", 0, 0.75, 0.125]], "relaxed_in": "r²SCAN", "starting_structure": "a calculated one from the Materials Project"}, "ground_state": {"method": "r²SCAN", "program": "dft", "energy_above_hull_meV_per_atom": 0, "magnetic_order": "none"}, "notes_on_the_results": {"notes": ["Relaxing moves the nearest atoms: 6 Sr by 0.17 Å outwards on average.", "A learned potential (PET-OMat) gave DFT its first guess, and found no other low minimum by pushing the atoms around this vacancy."]}, "run_times": {"this_property": ["The learned potential PET-OMat, relaxations of a supercell with a vacancy (55 atoms, 1 defect position): 21 s on 16 vCPUs (AMD EPYC).", "r²SCAN relaxation in a fixed cell, 2 runs (12 k-points, 4 steps): 58 s (56 atoms) and 62 s (55 atoms) on 16 vCPUs (AMD EPYC).", "r²SCAN single point, 3 runs: from 29 s (14 atoms, 360 k-points) to 4.5 min (55 atoms, 90 k-points) on 16 vCPUs (AMD EPYC), summing to 5.6 min.", "r²SCAN single point (14 atoms, 48 k-points): 19 s on 4 vCPUs (AMD EPYC).", "Together these used 2.1 vCPU-hours.", "Its runs, timed or not, include those on the perfect crystal, but not any shared ones behind its element's energy."]}}